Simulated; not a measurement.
{"material": "amorphous Mg₀.₇Sc₀.₃O₁.₁₅ on 4H-SiC", "family": "amorphous insulators on GaN and silicon carbide", "design": {"channel": "4H-SiC", "host": "Mg", "guest": "Sc", "share": 0.3, "nitrogen": 0}, "what": "one cell of amorphous Mg₀.₇Sc₀.₃O₁.₁₅", "formula": "Mg42Sc18O69", "method": "Quenched from the melt with the learned potential PET-MAD, which also gave the vibrations, and relaxed with its cell in r²SCAN (our DFT code). The gap with vibrations is from one snapshot, so its difference from the gap at rest is noisy. A gap is at Γ. It passes over one filled level for every 20 anions, and up to as many empty ones that are spread over fewer than ten atoms. The optical permittivity is from r²SCAN in VASP.", "check_against_measurements": {"summary": "Barriers for holes were compared with 18 photoemission values from three groups, mostly of simple oxides on GaN. A change of insulator within one group's values was 0.63 eV off, against 1.03 eV for predicting no change, but among the metal oxides alone it was hardly better than predicting no change. Barriers for electrons failed the same check (1.6 eV off, no better than no change), and oxynitrides, the interface's own dipole and the other properties are unchecked.", "properties": {"barrier for holes": {"bar": "missed, with an error in a change of 0.63 eV, where 0.5 was allowed and predicting no change gives 1.03", "least_change_taken_as_resolved": "0.65 eV"}}, "failed": {"barrier for electrons": "an error in a change of 1.63 eV, against a bar of 0.50 and 1.60 for predicting no change"}}, "known_limit": "Against 12 measured cases on GaN and SiC, ten of this method's conduction edges were within about 0.8 eV, as often high as low. MgO's was about 3 eV too low, and that of an oxide of Al and Ti 1.5 eV too high. So a change in the barrier for electrons between insulators was no better than predicting none.", "caveats": ["By our own rule, a cell is partly crystallised if its cations' strongest Bragg peak is over half a perfect crystal's. Glassy ones have 0.15 to 0.4 of it, and some lie between.", "The hybrid's gaps of these glasses can miss those of real films by about 2 eV either way. Silica's is 9.9 eV against a measured 8.9 (Afanas'ev and Stesmans, 2000), and MgO's barriers on GaN are 2.3 eV for holes and 0.1 for electrons, against a measured 1.2 and 2.8 (Supardan and colleagues, 2019)."], "quench_ps": 14.1, "partly_crystallised": false, "density_g_cm3": 3.171, "optical_permittivity_zz": 3.342, "gap_ev": {"r2scan": 3.73, "hse06": 4.689, "dielectric_dependent_pbe0": 5.87, "dielectric_dependent_pbe0_with_vibrations": 5.66}, "cations": {"Mg": {"anions_around": 4.595, "median_bond_angstrom": 2.019}, "Sc": {"anions_around": 5.667, "median_bond_angstrom": 2.111}}, "largest_force_left_ev_angstrom": 0.027, "structure_from_learned_potential": {"lattice_angstrom": [[11.535, 0.0, 0.0], [0.0, 11.535, 0.0], [0.0, 0.0, 11.535]], "sites_fractional": [["O", 0.7444, 0.4272, 0.7738], ["O", 0.6514, 0.2456, 0.4099], ["Mg", 0.5167, 0.311, 0.3239], ["O", 0.348, 0.8526, 0.4242], ["O", 0.4446, 0.5961, 0.0569], ["Mg", 0.5127, 0.9891, 0.9307], ["O", 0.8466, 0.5108, 0.9874], ["Sc", 0.0604, 0.7388, 0.7322], ["O", 0.3318, 0.6486, 0.8468], ["Mg", 0.1235, 0.5076, 0.2493], ["O", 0.553, 0.5486, 0.8335], ["Mg", 0.3574, 0.2003, 0.9567], ["O", 0.4369, 0.0523, 0.5816], ["Mg", 0.973, 0.2091, 0.8101], ["O", 0.0082, 0.7882, 0.8976], ["Mg", 0.4024, 0.4033, 0.5811], ["O", 0.5226, 0.1657, 0.8436], ["Mg", 0.3431, 0.4893, 0.3194], ["Mg", 0.7651, 0.7556, 0.0978], ["O", 0.052, 0.3434, 0.7394], ["Mg", 0.5979, 0.1722, 0.0862], ["Mg", 0.8385, 0.7017, 0.5788], ["Mg", 0.3277, 0.9186, 0.0716], ["Mg", 0.8061, 0.3546, 0.9256], ["O", 0.7949, 0.8568, 0.2427], ["O", 0.5267, 0.4802, 0.2488], ["Mg", 0.4195, 0.4139, 0.101], ["O", 0.0318, 0.0583, 0.7628], ["O", 0.6643, 0.0468, 0.9761], ["Mg", 0.0967, 0.5968, 0.4789], ["Mg", 0.3369, 0.816, 0.7899], ["O", 0.932, 0.9896, 0.0251], ["O", 0.2213, 0.2236, 0.0753], ["O", 0.0134, 0.1144, 0.2135], ["O", 0.4243, 0.8276, 0.1872], ["O", 0.4105, 0.3611, 0.939], ["Sc", 0.2229, 0.8321, 0.5392], ["O", 0.5654, 0.9263, 0.7668], ["Mg", 0.5722, 0.3393, 0.8618], ["Mg", 0.3294, 0.6189, 0.6696], ["Mg", 0.2072, 0.2841, 0.7157], ["Sc", 0.8879, 0.5218, 0.1649], ["O", 0.2837, 0.1578, 0.8052], ["Sc", 0.0553, 0.8443, 0.0619], ["Sc", 0.9504, 0.7487, 0.3009], ["Mg", 0.5644, 0.106, 0.4586], ["Mg", 0.1296, 0.4914, 0.7827], ["O", 0.7317, 0.6583, 0.7097], ["O", 0.3979, 0.7813, 0.6305], ["O", 0.1783, 0.6634, 0.6167], ["O", 0.7015, 0.8417, 0.5701], ["O", 0.7619, 0.1416, 0.172], ["O", 0.809, 0.1972, 0.8558], ["Sc", 0.2561, 0.7926, 0.2777], ["Mg", 0.3922, 0.4875, 0.8402], ["Sc", 0.3322, 0.1494, 0.2054], ["O", 0.7999, 0.9549, 0.7692], ["O", 0.67, 0.1207, 0.6178], ["O", 0.9785, 0.5714, 0.313], ["O", 0.1979, 0.7447, 0.107], ["Sc", 0.8749, 0.453, 0.4383], ["O", 0.5316, 0.337, 0.6727], ["Sc", 0.2644, 0.6088, 0.0298], ["O", 0.1364, 0.5162, 0.9533], ["Mg", 0.9387, 0.9437, 0.857], ["Mg", 0.0548, 0.2662, 0.2653], ["Sc", 0.4301, 0.1749, 0.6987], ["O", 0.6581, 0.3353, 0.0129], ["Mg", 0.7829, 0.2548, 0.2921], ["Sc", 0.0817, 0.1102, 0.0556], ["O", 0.4634, 0.5647, 0.5792], ["Mg", 0.4326, 0.6976, 0.4635], ["O", 0.7718, 0.4263, 0.2654], ["O", 0.6821, 0.737, 0.9401], ["O", 0.2614, 0.9812, 0.2298], ["O", 0.1931, 0.8764, 0.7232], ["O", 0.2847, 0.4473, 0.7139], ["O", 0.4699, 0.2643, 0.1689], ["O", 0.4146, 0.8497, 0.9342], ["Sc", 0.6847, 0.0846, 0.803], ["O", 0.1957, 0.1928, 0.3417], ["Mg", 0.8158, 0.1171, 0.0116], ["Mg", 0.1849, 0.0177, 0.8196], ["Mg", 0.7339, 0.5805, 0.8674], ["Mg", 0.2401, 0.3179, 0.4397], ["O", 0.3444, 0.6498, 0.3233], ["O", 0.1711, 0.9697, 0.9862], ["O", 0.0022, 0.2403, 0.9751], ["O", 0.1626, 0.9932, 0.4956], ["Mg", 0.655, 0.4577, 0.1299], ["Mg", 0.9824, 0.6163, 0.9475], ["O", 0.121, 0.7504, 0.3978], ["Mg", 0.1166, 0.0217, 0.321], ["O", 0.0297, 0.8896, 0.233], ["O", 0.6974, 0.4756, 0.5044], ["Mg", 0.3022, 0.0957, 0.4753], ["O", 0.0237, 0.4033, 0.1638], ["O", 0.1792, 0.4664, 0.401], ["O", 0.9319, 0.2954, 0.3729], ["Mg", 0.7878, 0.9849, 0.6], ["Mg", 0.0322, 0.9784, 0.6071], ["O", 0.9124, 0.0454, 0.5115], ["Mg", 0.9349, 0.2034, 0.5075], ["O", 0.8568, 0.3254, 0.5835], ["O", 0.9886, 0.5841, 0.7804], ["Sc", 0.5071, 0.6967, 0.9344], ["O", 0.9391, 0.6964, 0.1133], ["Sc", 0.5261, 0.9029, 0.5994], ["Sc", 0.6672, 0.5639, 0.3453], ["Sc", 0.695, 0.8249, 0.3869], ["Mg", 0.4815, 0.6705, 0.2144], ["Sc", 0.6202, 0.5332, 0.6628], ["Sc", 0.6881, 0.2953, 0.5784], ["O", 0.9616, 0.8192, 0.6246], ["Mg", 0.1197, 0.3616, 0.0322], ["O", 0.7066, 0.6164, 0.1731], ["O", 0.805, 0.6841, 0.4084], ["Mg", 0.881, 0.0021, 0.2025], ["Mg", 0.9089, 0.4513, 0.693], ["O", 0.9473, 0.5514, 0.5548], ["O", 0.579, 0.9471, 0.4169], ["O", 0.2665, 0.4794, 0.1573], ["Mg", 0.4432, 0.9429, 0.3122], ["O", 0.4186, 0.0701, 0.0549], ["O", 0.4282, 0.1154, 0.3508], ["O", 0.2947, 0.2421, 0.5813], ["O", 0.5704, 0.7049, 0.3651], ["O", 0.3971, 0.3702, 0.4189], ["Mg", 0.703, 0.8168, 0.7756]]}, "structure_after_r2scan": {"lattice_angstrom": [[11.52, -0.224, 0.059], [-0.224, 11.586, 0.006], [0.059, 0.006, 11.514]], "sites_fractional": [["O", 0.7399, 0.4259, 0.7685], ["O", 0.6494, 0.2505, 0.4128], ["Mg", 0.5112, 0.3063, 0.328], ["O", 0.3518, 0.8529, 0.4269], ["O", 0.4458, 0.5998, 0.0572], ["Mg", 0.5107, 0.9882, 0.9332], ["O", 0.8457, 0.51, 0.9837], ["Sc", 0.0639, 0.7384, 0.7345], ["O", 0.3367, 0.6485, 0.847], ["Mg", 0.1204, 0.5069, 0.2503], ["O", 0.5536, 0.5481, 0.8325], ["Mg", 0.3578, 0.199, 0.959], ["O", 0.4353, 0.0543, 0.5828], ["Mg", 0.9759, 0.2057, 0.8112], ["O", 0.0073, 0.7879, 0.8976], ["Mg", 0.4004, 0.4034, 0.5812], ["O", 0.5224, 0.167, 0.8425], ["Mg", 0.342, 0.4889, 0.319], ["Mg", 0.7698, 0.7515, 0.0954], ["O", 0.0509, 0.3416, 0.7349], ["Mg", 0.595, 0.1731, 0.0839], ["Mg", 0.8457, 0.6979, 0.577], ["Mg", 0.3275, 0.9162, 0.0753], ["Mg", 0.8005, 0.3568, 0.919], ["O", 0.7932, 0.8544, 0.2388], ["O", 0.5231, 0.484, 0.2491], ["Mg", 0.4148, 0.4144, 0.1019], ["O", 0.034, 0.0555, 0.7633], ["O", 0.6623, 0.0495, 0.9749], ["Mg", 0.0984, 0.5954, 0.4801], ["Mg", 0.3456, 0.8172, 0.7908], ["O", 0.9305, 0.9882, 0.0235], ["O", 0.2252, 0.2243, 0.0815], ["O", 0.0153, 0.1113, 0.2128], ["O", 0.4263, 0.83, 0.1912], ["O", 0.4088, 0.3617, 0.9398], ["Sc", 0.2236, 0.832, 0.5411], ["O", 0.5597, 0.9246, 0.7679], ["Mg", 0.5687, 0.3434, 0.861], ["Mg", 0.3311, 0.6188, 0.6702], ["Mg", 0.2059, 0.2826, 0.7196], ["Sc", 0.8871, 0.5176, 0.1616], ["O", 0.2819, 0.1585, 0.8085], ["Sc", 0.0566, 0.8435, 0.0628], ["Sc", 0.9494, 0.745, 0.3001], ["Mg", 0.5652, 0.1085, 0.4611], ["Mg", 0.1291, 0.4911, 0.7812], ["O", 0.734, 0.6593, 0.7063], ["O", 0.4002, 0.7796, 0.6299], ["O", 0.1795, 0.6609, 0.6189], ["O", 0.6952, 0.8462, 0.5729], ["O", 0.7612, 0.1406, 0.1716], ["O", 0.8121, 0.1999, 0.8563], ["Sc", 0.2578, 0.7925, 0.2804], ["Mg", 0.3905, 0.4876, 0.8417], ["Sc", 0.3317, 0.1487, 0.2074], ["O", 0.7975, 0.9594, 0.7677], ["O", 0.6703, 0.1236, 0.6186], ["O", 0.9743, 0.5687, 0.3113], ["O", 0.2, 0.748, 0.1076], ["Sc", 0.8738, 0.45, 0.4348], ["O", 0.5282, 0.3385, 0.6711], ["Sc", 0.2669, 0.6137, 0.0299], ["O", 0.1391, 0.5184, 0.9522], ["Mg", 0.9349, 0.9394, 0.8559], ["Mg", 0.0545, 0.2639, 0.2642], ["Sc", 0.4271, 0.1765, 0.6998], ["O", 0.6557, 0.3354, 0.0112], ["Mg", 0.7793, 0.2536, 0.2915], ["Sc", 0.0842, 0.1089, 0.0544], ["O", 0.4641, 0.5657, 0.5779], ["Mg", 0.4329, 0.6984, 0.4631], ["O", 0.7685, 0.4239, 0.2656], ["O", 0.6861, 0.7365, 0.9376], ["O", 0.2638, 0.9794, 0.2347], ["O", 0.201, 0.8736, 0.7276], ["O", 0.2845, 0.4467, 0.7153], ["O", 0.4698, 0.2676, 0.1687], ["O", 0.4152, 0.8455, 0.9411], ["Sc", 0.6838, 0.0867, 0.8038], ["O", 0.1948, 0.1898, 0.344], ["Mg", 0.8168, 0.1164, 0.0116], ["Mg", 0.1849, 0.0141, 0.8207], ["Mg", 0.7358, 0.5823, 0.8638], ["Mg", 0.2336, 0.3168, 0.4432], ["O", 0.3418, 0.6491, 0.3246], ["O", 0.1736, 0.9704, 0.9889], ["O", 0.0147, 0.2369, 0.9719], ["O", 0.1638, 0.9889, 0.4964], ["Mg", 0.6514, 0.4539, 0.1317], ["Mg", 0.9845, 0.6146, 0.9471], ["O", 0.1216, 0.7485, 0.3984], ["Mg", 0.1159, 0.0199, 0.3219], ["O", 0.0288, 0.8885, 0.2329], ["O", 0.6987, 0.4777, 0.5034], ["Mg", 0.302, 0.098, 0.4761], ["O", 0.0217, 0.4009, 0.162], ["O", 0.1732, 0.4625, 0.4012], ["O", 0.9298, 0.293, 0.3701], ["Mg", 0.7831, 0.9915, 0.5992], ["Mg", 0.0301, 0.9789, 0.6053], ["O", 0.9134, 0.0463, 0.5108], ["Mg", 0.9327, 0.2053, 0.5072], ["O", 0.856, 0.3269, 0.5804], ["O", 0.9901, 0.5811, 0.7802], ["Sc", 0.5107, 0.6976, 0.9321], ["O", 0.9425, 0.6938, 0.1127], ["Sc", 0.5242, 0.9066, 0.597], ["Sc", 0.6668, 0.5649, 0.3441], ["Sc", 0.6959, 0.8283, 0.387], ["Mg", 0.4799, 0.6735, 0.2157], ["Sc", 0.6189, 0.5347, 0.6597], ["Sc", 0.6867, 0.2997, 0.5822], ["O", 0.9674, 0.8172, 0.6274], ["Mg", 0.126, 0.3631, 0.035], ["O", 0.7145, 0.6112, 0.1733], ["O", 0.8067, 0.6927, 0.4093], ["Mg", 0.8801, 0.0002, 0.2], ["Mg", 0.9095, 0.4505, 0.6901], ["O", 0.9455, 0.5521, 0.5518], ["O", 0.5831, 0.9522, 0.4155], ["O", 0.2635, 0.4799, 0.1557], ["Mg", 0.4458, 0.9479, 0.3128], ["O", 0.4202, 0.071, 0.0566], ["O", 0.4312, 0.12, 0.3523], ["O", 0.292, 0.2415, 0.5838], ["O", 0.5727, 0.7049, 0.364], ["O", 0.392, 0.3709, 0.4186], ["Mg", 0.7, 0.818, 0.7645]]}, "run_times": ["r²SCAN and HSE06 on the channel's crystal in our DFT code (8 atoms): 8 s on 16 vCPUs (Intel Xeon).", "melt, quench and vibrations of the glass with PET-MAD, 6 runs (129 atoms): 1,053 to 1,224 s each on 4 vCPUs (Intel Xeon).", "r²SCAN relaxation of the glass in our DFT code, 6 runs (129 atoms): 95 to 346 s each on 16 vCPUs (AMD EPYC, Intel Xeon).", "levels of the glass in our DFT code, once with HSE06 and twice with dielectric-dependent PBE0, 6 runs (129 atoms): 349 to 527 s each on 16 vCPUs (AMD EPYC).", "melt and quench of the insulator on the channel with PET-MAD, 10 runs (294 atoms): 718 to 2,300 s each on 16 vCPUs (AMD EPYC, Intel Xeon).", "r²SCAN relaxation of the stack in our DFT code, 10 runs (390 atoms): 164 to 379 s each on 16 vCPUs (AMD EPYC, Intel Xeon)."]}